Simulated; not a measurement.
{"formula": "Ba3B2Se6", "space_group": "C2/m", "property": "Bader charges", "method": {"name": "r²SCAN+rVV10, with Bader's analysis of the density", "program": "our DFT code", "known_error": "In our tests on over 100 crystals, our DFT code's and VASP's mean charges of an element differed by 0.01 e in the median, and by about 0.3 e at most, in perchlorates, where our DFT code's match a calculation with all the electrons."}, "notes": ["Sites are numbered by element in the order of the structure's list, and are given only where an element's atoms differ by 0.05 e or more.", "A Bader charge is not an oxidation state: in a salt it's usually smaller, and in an alloy it also counts how the atoms share the space.", "Our own script averages the atoms' charges, and gives any maximum of the density on a bond between two like atoms of a non-metal or metalloid to those atoms.", "The remaining notes are on the crystal's structure and ground state.", "The gap in r²SCAN+rVV10 is typically 20 to 30% too narrow, by our tests."], "structure": {"cell": {"a": 7.555, "b": 6.951, "c": 12.631, "beta": 101.15}, "sites": [["Ba", "2a", 0, 0, 0], ["Ba", "4i", 0.165, 0, 0.3529], ["B", "4i", 0.2558, 0, 0.7625], ["Se", "4i", 0.3099, 0, 0.6143], ["Se", "8j", 0.1976, 0.2396, 0.8264]], "relaxed_in": "r²SCAN+rVV10", "starting_structure": "a calculated one from the Alexandria database"}, "values": {"mean_charges_e": {"Ba": 1.48, "B": 0.94, "Se": -1.05}, "charges_of_unlike_sites_e": {"Se1": -1.12, "Se2": -1.02}, "mean_basin_volumes_Å3": {"Ba": 28.5, "B": 7.8, "Se": 36.8}}, "ground_state": {"method": "r²SCAN+rVV10", "program": "our DFT code", "energy_above_hull_meV_per_atom": 68, "magnetic_order": "none"}, "run_times": {"this_property": ["Our DFT code, r²SCAN+rVV10 single point with Bader charges (11 atoms, 120 k-points): 12 s on 16 vCPUs (AMD EPYC)."]}}